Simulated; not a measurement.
{"formula": "SrCaCdP2", "space_group": "Cmc2_1", "property": "orbital make-up of the electronic states", "method": {"name": "r²SCAN+rVV10, with Löwdin's projections of the states", "program": "our DFT code", "known_error": "In our tests on 61 crystals, our DFT code and VASP agreed within 0.05 eV on a centre and 1 point on a share nine times in ten, but another choice of orbitals often changes a share by 10 to 60% of itself, and typically moves a centre by 0.1 eV, or by 0.3 for an early metal's d and 0.7 for a metal's p."}, "notes": ["Our DFT code projects the states on free atoms' orbitals, made orthogonal by Löwdin's method, and our own script averages over energy, so counts and shares are approximate.", "A shell's centre is the mean energy of the middle 80% of its filled states, over all its element's atoms, and its marks are the means around their 10% and 90% points. Its count includes its share of the bonds, so a formally empty shell has one too.", "In our tests against measurement (in arXiv:1505.05245 and arXiv:2007.11150), r²SCAN put the d states of Zn and Cd 1.6 to 3.2 eV too high.", "Energies are from the valence-band top, and states are counted down to −17 eV. A shell may have gaps between its marks, so its centre is a mean and needn't be a level. Weight in a distant band can pull a mark far out, and the centre too.", "The shares of the highest filled and the lowest empty state are means over any states that are degenerate with them. Those within 0.3 eV can differ, since a flatter band nearby can outweigh that state.", "The rest of the states lies in shells that aren't named, such as most elements' outer s, or in no orbital, as between the atoms. Most metals' empty p shells aren't projected on, so their neighbours' counts and shares take in part of that weight.", "The empty d shells of Sr and Ca are projected on for the shares, and not for the counts.", "The d shells of Sr and Ca are wide enough to take in part of the neighbours' states, so their weight in the filled states can be too high.", "The remaining notes are on the crystal's structure and ground state.", "The gap in r²SCAN+rVV10 is typically 20 to 30% too narrow, by our tests."], "values": {"filled_shells": {"Cd 4d": {"electrons_per_atom": 10.0, "centre_eV": -8.66, "lower_mark_eV": -9.5, "upper_mark_eV": -8.0}, "P 3p": {"electrons_per_atom": 4.8, "centre_eV": -1.79, "lower_mark_eV": -3.7, "upper_mark_eV": -0.8}}, "shares_within_0.3_eV_of_the_valence_band_top_percent": {"P 3p": 84, "Ca 3d": 6, "Sr 4d": 5, "Cd 4d": 2, "the rest": 3}, "shares_within_0.3_eV_of_the_conduction_band_bottom_percent": {"Ca 3d": 41, "Sr 4d": 32, "P 3p": 7, "Cd 4d": 1, "the rest": 19}, "shares_of_the_highest_filled_state_percent": {"P 3p": 90, "Ca 3d": 3, "Cd 4d": 3, "Sr 4d": 2, "the rest": 2}, "shares_of_the_lowest_empty_state_percent": {"Ca 3d": 43, "Sr 4d": 34, "P 3p": 5, "Cd 4d": 1, "the rest": 17}}, "structure": {"cell": {"a": 4.261, "b": 16.731, "c": 6.913}, "sites": [["Sr", "4a", 0, 0.199, 0], ["Ca", "4a", 0, 0.0296, 0.3184], ["Cd", "4a", 0, 0.4023, 0.1529], ["P", "4a", 0, 0.1727, 0.5435], ["P", "4a", 0, 0.4416, 0.5287]], "relaxed_in": "r²SCAN+rVV10", "starting_structure": "a calculated one, made by putting other elements into a structure from the Materials Project or the Crystallography Open Database and relaxing it with the learned potential PET-OMat"}, "ground_state": {"method": "r²SCAN+rVV10", "program": "our DFT code", "energy_above_hull_meV_per_atom": 0, "magnetic_order": "none"}, "run_times": {"this_property": ["Our DFT code, r²SCAN+rVV10 single point with density of states, 2 runs (10 atoms, 144 k-points, 1,568-point k-mesh for the density of states): 39 to 51 s each on 16 vCPUs (AMD EPYC).", "Of these, the runs added for the analysis of the shells (methods run: r²SCAN+rVV10) used 14 vCPU-minutes.", "Of these, the runs added for the analysis of the band edges (methods run: r²SCAN+rVV10) used 10 vCPU-minutes.", "A calculation may also rest on runs that weren't added for it."]}}